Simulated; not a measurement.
{"step": "Ir(CH2CHCH)* → Ir* + CH2CHCH*", "covered_by": "Al(CH3)*, 6 in the cell, or 5.9 a nm²", "face": "IrAl(110)", "about": "Part of a network of reactions for the thermal atomic layer deposition of IrAl on itself. The slab was cut from the crystal at rev-vdW-DF2's lattice (a = 3.006 Å), and is 6.5 Å thick, with its lowest 50% of atoms held and Al and Ir outermost. In rev-vdW-DF2 it had the lowest surface energy, by only 1 to 3%, of 8 endings of 5 low-index faces that aren't polar, each in its smallest cell, at chemical potentials midway between those of the film's equilibria with its two neighbouring solids. In rev-vdW-DF2's tests of this slab with Cl, CO and an adatom, a finer k-mesh than the energies' moved an energy of adsorption by up to 0.04 eV (2.2%), a wider cell (where the site was the same) by 0.02 eV (1.0%), and more held layers by 0.08 eV (4.1%), where the percentages are of those energies' mean size.", "method": "Plane-wave PAW DFT in our DFT code. rev-vdW-DF2 made the structures and vibrations, from starts that learned potentials proposed, and r²SCAN+rVV10, optB88-vdW and RPBE are single points on those structures. optB88-vdW is close kin to rev-vdW-DF2, so their agreement shows little. RPBE has no dispersion, so it binds large fragments too weakly, to the slab and to each other. A star marks what is adsorbed. Energies are electronic, with no zero-point energy unless they say so. PET-MAD ran with D3 dispersion. The slab is Al32Ir32, with its lowest 32 atoms held, in a cell of 1.02 nm² by 25 Å, with a dipole correction. Its k-mesh is 2×2 shifted for structures and 3×3 for energies, which are extrapolated from a Gaussian smearing of 0.2 eV. Each energy had a search for lower electronic states. rev-vdW-DF2's also tested for a magnet, and the other methods have spin only where it found one. In a bond or a structure the slab's atoms are marked (s) and the layer's (l), and z is from the slab's highest atom under the layer alone. Atoms count as bonded within 1.22 times the sum of their covalent radii plus 0.1 Å, and hollows of different stacking aren't told apart. Wavenumbers are with the slab held still, so by the reduced mass the stretch of a bond to one of its atoms is too low, by up to about half where that atom is much the lighter. The layer is held still too, so the stretch of a heavy atom's bond to one of its light atoms can be several times too low. The layer's copies are spectators, and whatever the equation names is added to them. Every structure has that same count, which stay whole on the slab but are arranged anew, and its energy is taken against the layer alone, as its own search arranged it, which needn't be the lowest way. What is added can squeeze the spectators into the rest of a small cell, which can cost more than on a wide face at this coverage. Only a metal atom that is added, bare or in a complex, may bond to spectators, and not if one of its ligands is their like. Any other bond to one counts as another species, and so as another step. Whether such a layer would form, or last at a process's temperature, isn't tested here. Each reactant and product is at its lowest found, in a cell of its own with the whole layer.", "the_layer_alone_in_rev-vdW-DF2": {"copies_by_their_bonds": {"Al to 2 Al and 2 Ir": 6}}, "search": "The learned potential PET-MAD began 64 scans, tried tops in 48 further arrangements of the spectators, and refined the lowest. A further search put DFT's top on the clean face among the spectators. DFT tried only the lowest few paths, and a lower one may exist. Moves between sites, of the spectators too, are taken to be faster than the step.", "known_errors": ["Against 15 barriers of small molecules on Ru, Rh, Ir and NiAl, derived from measurements (three are those of functionals that match molecular beams, one of them RPBE), the mean absolute error was 0.41 eV (46% of the mean size) in rev-vdW-DF2, 0.50 (55%) in r²SCAN+rVV10, 0.35 (39%) in optB88-vdW and 0.16 (18%) in RPBE. On average rev-vdW-DF2 put the 7 from the gas 0.56 eV (77%) too low, the 5 splittings on the surface 0.29 eV (31%) too low and the 3 recombinations 0.28 eV (22%) too high. In rev-vdW-DF2, 29 differences between them of over 0.2 eV (0.87 on average) were 58% off, and 86% had the right sign. So rev-vdW-DF2 missed our pass mark (0.2 eV and 25%, with differences under 50% off and 85% right in sign). RPBE met it. Trends between faces are barely tested. No measured case had a halogen, a precursor or a large ligand, or was on Mo or a silicide.", "In all 26 whole reactions that were checked against tabulated enthalpies (of metal halides, carbonyls and RuO₄), all four methods put the way from the gaseous precursor to the film too far uphill, by a mean 1.6 to 1.9 eV a molecule (47% to 57% of the mean size). Their spread doesn't show this error, and how it's shared among the steps is unknown.", "That check is of clean faces. Among spectators only two values were checked, water's binding among O on Ru and CO's barrier to burning among O on Rh (with 0.44 of a layer, against the measured 0.5), and the mean absolute error was 0.18 eV (20% of the mean size) in rev-vdW-DF2, 0.33 (37%) in r²SCAN+rVV10, 0.18 (21%) in optB88-vdW and 0.27 (30%) in RPBE. These are too few for a pass.", "A lower arrangement may exist. A fragment that is no step's reactant has seldom had such a start.", "Of 161 random states and tops on covered faces, a search twice as long from another seed found one lower by over 0.1 eV for 29 (18%), by 1.12 eV at most, and only a higher one for 25. It found one for 1 of the 2 that had none.", "In 14 random cases with no spin in the narrower cells, VASP's r²SCAN+rVV10 gave the saddles' heights over their two ends within 0.008 eV of this program's on average (1.0% of their mean size), and 0.04 eV at worst."], "outcome": "The top is a saddle that was converged on DFT's forces, with a negative curvature along its mode. DFT relaxations from its two sides gave the structures before and after it. Those could stop at 0.05 eV/Å, so either may be a shelf and no true minimum. The saddle's mode hardly changes the reacting Ir–C distance, so it's mainly another motion, such as a turn, a slide or an approach to the slab.", "top_above_the_reactants_eV": {"covered": {"r²SCAN+rVV10": 2.2, "optB88-vdW": 1.86, "RPBE": 2.01}, "clean": {"rev-vdW-DF2": 1.24, "r²SCAN+rVV10": 1.31, "optB88-vdW": 1.24, "RPBE": 1.46}}, "top_above_the_products_eV": {"covered": {"r²SCAN+rVV10": 0.97, "optB88-vdW": 1.06, "RPBE": 1.26}, "clean": {"rev-vdW-DF2": 0.32, "r²SCAN+rVV10": 0.28, "optB88-vdW": 0.38, "RPBE": 0.43}}, "reaction_energy_eV": {"covered": {"rev-vdW-DF2": 0.95, "r²SCAN+rVV10": 1.23, "optB88-vdW": 0.8, "RPBE": 0.76, "range": "0.47 eV, 50% of their mean size (0.43 eV without RPBE)", "signs": "agree"}, "clean": {"rev-vdW-DF2": 0.93, "optB88-vdW": 0.86}}, "rise_of_the_top_from_the_clean_face_eV": {"r²SCAN+rVV10": 0.12, "optB88-vdW": 0.0, "RPBE": 0.66, "signs": "too near zero to tell"}, "rates": {"about": "By transition-state theory, at kT/h over the highest in free energy of the top and the two sides, with no tunnelling, diffusion or count of equivalent paths. Where two fragments meet, a constant is per site, and is to be multiplied by both coverages. The adsorbate's atoms vibrate harmonically on a rigid slab, with imaginary modes and those under 50 cm⁻¹ raised to that, which understates the entropy of what is loosely bound. They leave out the layer's own vibrations and the entropy of its arrangements.", "°C": [200, 300, 400], "forward": {"rev-vdW-DF2_zero_point_change_to_the_top_eV": -0.06, "rev-vdW-DF2_prefactor_over_the_top_at_300_°C_per_s": "3.1e+13", "log10_rate_constant_per_s": {"rev-vdW-DF2": [-7.0, -3.4, -0.8], "r²SCAN+rVV10": [-9.4, -5.3, -2.4], "optB88-vdW": [-5.7, -2.3, 0.1], "RPBE": [-7.4, -3.7, -1.0], "range": [3.7, 3.0, 2.5], "range_without_RPBE": [3.7, 3.0, 2.5]}}, "backward": {"rev-vdW-DF2_zero_point_change_to_the_top_eV": -0.03, "rev-vdW-DF2_prefactor_over_the_top_at_300_°C_per_s": "2.4e+12", "log10_rate_constant_per_s": {"rev-vdW-DF2": [1.6, 3.5, 4.9], "r²SCAN+rVV10": [2.3, 4.1, 5.3], "optB88-vdW": [1.4, 3.3, 4.7], "RPBE": [-0.7, 1.6, 3.2], "range": [3.0, 2.5, 2.1], "range_without_RPBE": [0.9, 0.8, 0.6]}}}, "in_rev-vdW-DF2": {"apart": {"Ir(CH2CHCH)*": "Ir to 2 Al and 2 Ir; C to 1 Ir; Ir to a spectator's Al (×2)", "Ir*": "Ir to 2 Al and 2 Ir; Ir to a spectator's Al (×4)", "CH2CHCH*": "C to 1 Ir"}, "along_the_path": {"before": {"eV_against_the_top_on_the_structures_mesh": -1.62, "parting_Ir1–C6_Å": 2.11, "bonded": "Ir to 2 Al and 2 Ir; C to 1 Ir; Ir to a spectator's Al (×3)"}, "top": {"eV_against_the_top_on_the_structures_mesh": 0.0, "parting_Ir1–C6_Å": 4.22, "bonded": "Ir to 2 Al and 2 Ir; C to 1 Ir; Ir to a spectator's Al (×3)"}, "after": {"eV_against_the_top_on_the_structures_mesh": -0.3, "parting_Ir1–C6_Å": 4.42, "bonded": "Ir to 2 Al and 2 Ir; C to 1 Al and 2 Ir; H to 1 Al; Ir to a spectator's Al (×3)"}}, "at_the_top": {"bonds_to_the_slab_Å": {"Ir1–Al(s)": [2.4, 2.44], "Ir1–Ir(s)": [2.87, 2.91], "C2–Ir(s)": [1.99]}, "own_bonds_Å": {"C2–H3": 1.12, "C2–C4": 1.45, "C4–H5": 1.1, "C4–C6": 1.35, "C6–H7": 1.09, "C6–H8": 1.09}, "bader_charge_e": -2.68, "bader_charges_e": {"Ir1": -2.38, "C2": -0.24, "H3": -0.07, "C4": -0.02, "H5": 0.03, "C6": -0.06, "H7": 0.03, "H8": 0.03}, "work_function_eV": {"the_layer_alone": 4.0, "with_it": 4.08}, "wavenumbers_cm-1": "17i 95 127 130 138 141 167 240 445 487 620 700 891 929 983 1098 1272 1313 1377 1560 2739 3007 3029 3134", "to_the_nearest_spectators_Å": ["Ir1–Al(l) 2.46", "Ir1–Al(l) 2.53", "Ir1–Al(l) 2.54"]}}, "doubts": ["Some of these results are doubtful; see the notes after them."], "notes_on_the_results": {"doubts": ["In rev-vdW-DF2 1 of 6 starts of Ir(CH2CHCH)* didn't stay as they were. The lowest of those bonded to a spectator, or changed or pushed off one, 0.46 eV above the given state."]}, "run_times": ["a search for a fragment's layers with the learned potential PET-MAD (124 atoms): 3,212 s on 16 vCPUs (AMD EPYC).", "anneals by molecular dynamics, and relaxations with a learned potential, and not DFT (94 atoms): 96 s on one shared H100.", "relaxations with a learned potential, and not DFT (94 atoms): 1 s on one shared H100.", "rev-vdW-DF2 relaxation of a slab in our DFT code, 4 runs (94 atoms): 83 to 532 s each on 16 vCPUs (AMD EPYC, Intel Xeon).", "rev-vdW-DF2 single point on a slab in our DFT code, with a search for lower electronic states, 3 runs (94 to 102 atoms): 33 to 582 s each on 16 vCPUs (AMD EPYC, Intel Xeon).", "a search for a fragment's poses with the learned potential PET-MAD (72 atoms): 638 s on 16 vCPUs (Intel Xeon).", "a search for a step's saddles with the learned potential PET-MAD, 3 runs (72 to 102 atoms): 1,297 to 4,317 s each on 16 vCPUs (AMD EPYC).", "a search for a fragment's poses among spectators with the learned potential PET-MAD (102 atoms): 498 s on 16 vCPUs (AMD EPYC).", "rev-vdW-DF2 search for a saddle and its ends in our DFT code, with the learned potential PET-MAD choosing the steps, 2 runs (102 atoms): 913 to 1,789 s each on 16 vCPUs (AMD EPYC).", "r²SCAN+rVV10 single point on a slab in our DFT code, with a search for lower electronic states, 2 runs (94 to 102 atoms): 130 to 151 s each on 16 vCPUs (AMD EPYC).", "optB88-vdW single point on a slab in our DFT code, with a search for lower electronic states, 2 runs (94 to 102 atoms): 56 to 57 s each on 16 vCPUs (AMD EPYC).", "RPBE single point on a slab in our DFT code, with a search for lower electronic states, 2 runs (94 to 102 atoms): 29 to 42 s each on 16 vCPUs (AMD EPYC).", "rev-vdW-DF2 relaxation of a held top in our DFT code, with the learned potential PET-MAD choosing the steps (102 atoms): 118 s on 16 vCPUs (Intel Xeon).", "rev-vdW-DF2 force constants of an adsorbate by finite differences in our DFT code, 2 runs (102 atoms): 256 to 570 s each on 16 vCPUs (AMD EPYC)."]}